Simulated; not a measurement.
{"material": "amorphous Ge₂₁As₁₈Te₄₇Se₁₄", "family": "selector and phase-change alloys", "design": {"base": "Te", "second": "Se", "second_percent": 14, "third": "Ge", "third_percent": 21, "fourth": "As", "fourth_percent": 18}, "nominal_atomic_percent": {"As": 18.0, "Ge": 21.0, "Se": 14.0, "Te": 47.0}, "method": "One cell of this glass, which learned potentials quenched from the melt and DFT then relaxed. One cell's values scatter about the glass's. The melts were cooled under a load, which was chosen to bring six trial glasses near their measured densities. So fast a quench leaves more disorder than a real glass has, and the composition may really crystallise or unmix. VASP then calculated the cells in r²SCAN+rVV10 at one k-point, without spin. A learned potential proposes how the ions follow a strain or a field, and directions in which it slides are pinned. That can leave one cell's modulus a fifth too high. The moduli are Voigt's averages, an upper bound. Neighbours are counted within 0.4 Å of the sum of their covalent radii but not across four-membered rings, and their means are over the atoms. The mean bond length averages each kind of bond's median. The formation energy is from the elements' crystals and molecules, with no correction. The electrons' responses are plain r²SCAN's. The spectrum is of independent electrons on a finer mesh, with the empty bands raised by HSE06's shift. Tauc's line is fitted where α is 100,000 to 400,000 per cm. The index is at 1550 nm, from that spectrum alone. The index leaves out the defects' absorption, below the Tauc gap or under 0.25 eV in r²SCAN. A nearly gapless cell's index can be a fifth from the others'.", "check_against_measurements": {"summary": "Against measurements on chalcogenide films and glasses, this method's mean error, and its root-mean-square error in a change, were: density 3% low and 4% (32 cases, and 1 with no value); Young's modulus 14% low and 20% (32 cases); index 7% high and 11% (18 cases); dielectric constant κ 4% high and 24% (8 cases, and 2 with no value); Tauc gap 22% low and 29% (27 cases). Over amorphous materials of all sorts, they were 1% high and 2% for 50 bond lengths, and 1% high and 13% for 53 coordination numbers. Between like materials the Tauc gap did no better than predicting no change. There were too few cases to judge dielectric constant κ. No formation energy or thermal conductivity was compared.", "properties": {"density": {"bar": "met", "least_change_taken_as_resolved": "10%"}, "Young's modulus": {"bar": "missed, with an error in a change of 20%, against a bar of 13% and 44% for predicting no change", "least_change_taken_as_resolved": "22%"}, "refractive index": {"bar": "missed, with an error in a change of 11%, against a bar of 3.5% and 22% for predicting no change", "least_change_taken_as_resolved": "13%"}, "mean bond length": {"bar": "missed, with an error in a change of 2.7% among films, against a bar of 2% and 22% for predicting no change", "least_change_taken_as_resolved": "4%"}, "mean coordination number": {"bar": "missed, with an error in a change of 13% (15% among films), against a bar of 10% and 69% for predicting no change", "least_change_taken_as_resolved": "17%"}}, "failed": {"Tauc gap, between like materials": "an error in a change of 29%, against a bar of 9% and 24% for predicting no change"}}, "atoms_in_the_cell": {"As": 18, "Ge": 21, "Se": 14, "Te": 47}, "density_g_per_cm3": 5.163, "youngs_modulus_gpa": 21.086, "mean_coordination": 2.6, "mean_bond_length_angstrom": 2.586, "formation_energy_ev_per_atom": 0.022, "bulk_modulus_gpa": 16.574, "shear_modulus_gpa": 8.186, "failures": [], "structure_from_the_learned_potential": {"cubic_cell_side_angstrom": 14.761, "positions_angstrom": {"As": [[7.223, 7.509, 1.532], [6.72, 1.99, 7.707], [9.048, 7.416, 13.084], [11.53, 11.249, 11.099], [0.537, 14.576, 2.804], [1.709, 2.821, 4.952], [9.532, 14.185, 1.559], [2.092, 12.698, 2.401], [6.673, 10.536, 7.634], [6.641, 9.138, 14.493], [1.037, 11.861, 0.372], [13.273, 6.341, 4.56], [4.162, 0.884, 2.24], [14.035, 7.659, 0.686], [11.532, 0.645, 2.354], [9.582, 7.966, 2.222], [8.151, 5.809, 0.005], [8.59, 9.834, 9.071]], "Ge": [[2.473, 12.303, 11.741], [5.863, 13.389, 12.856], [10.268, 8.782, 14.75], [14.333, 3.506, 9.691], [2.594, 9.63, 7.416], [3.243, 10.308, 4.528], [5.005, 10.584, 0.957], [14.613, 4.529, 2.241], [9.185, 13.135, 8.514], [13.014, 13.582, 3.174], [10.255, 11.83, 1.88], [4.01, 0.267, 10.047], [11.525, 1.702, 11.761], [2.591, 5.801, 0.309], [6.689, 6.725, 7.815], [13.827, 8.452, 6.912], [3.05, 2.438, 9.344], [11.461, 1.444, 9.254], [12.572, 0.388, 6.226], [3.079, 2.98, 2.898], [7.918, 2.5, 1.763]], "Se": [[5.801, 1.744, 0.745], [12.54, 9.074, 14.088], [2.839, 8.203, 5.536], [1.143, 10.872, 3.618], [9.515, 11.037, 14.514], [0.323, 10.124, 7.997], [12.316, 12.895, 5.322], [5.309, 10.389, 3.334], [3.56, 11.62, 6.5], [14.629, 6.235, 6.684], [12.654, 11.705, 1.764], [4.72, 0.708, 12.306], [0.901, 1.996, 8.384], [2.132, 13.605, 9.784]], "Te": [[4.901, 11.368, 11.569], [13.871, 3.051, 4.255], [11.152, 14.315, 13.273], [5.426, 0.008, 4.369], [1.437, 6.483, 2.792], [12.178, 3.76, 8.31], [4.381, 3.175, 7.228], [12.22, 8.573, 10.861], [7.125, 4.265, 3.587], [10.045, 3.319, 13.231], [10.706, 3.553, 3.902], [7.583, 7.631, 10.085], [7.048, 8.528, 5.993], [9.914, 0.704, 7.272], [4.538, 5.148, 3.006], [7.604, 2.065, 12.523], [1.49, 3.129, 0.723], [9.258, 10.166, 3.63], [11.788, 11.92, 8.521], [13.032, 8.987, 4.528], [4.753, 7.664, 13.396], [13.961, 2.574, 12.116], [12.452, 5.574, 1.275], [1.606, 0.2, 5.175], [11.521, 8.349, 8.166], [10.793, 5.905, 5.317], [13.38, 14.357, 8.782], [2.712, 4.069, 11.375], [6.071, 5.167, 13.32], [13.643, 12.297, 12.184], [5.822, 13.048, 0.679], [1.948, 13.872, 13.764], [2.699, 9.816, 0.055], [0.598, 6.709, 13.443], [1.032, 5.65, 9.832], [8.152, 10.825, 11.478], [0.809, 10.349, 11.646], [13.088, 0.727, 0.208], [10.869, 5.898, 11.982], [8.12, 0.517, 3.676], [8.252, 13.705, 11.768], [8.117, 4.701, 7.086], [8.137, 12.236, 6.22], [3.894, 8.702, 9.448], [7.829, 3.454, 9.65], [5.877, 14.303, 8.442], [4.206, 6.117, 8.303]]}}, "structure_relaxed_by_dft": {"cubic_cell_side_angstrom": 14.75, "positions_angstrom": {"As": [[7.093, 7.494, 1.524], [6.776, 1.716, 7.68], [8.938, 7.35, 13.105], [11.521, 11.22, 10.975], [0.47, 14.63, 2.829], [1.66, 2.816, 5.05], [9.427, 14.324, 1.465], [2.032, 12.719, 2.514], [6.784, 10.42, 7.486], [6.54, 9.084, 14.43], [0.954, 11.854, 0.501], [13.149, 6.375, 4.522], [4.158, 0.813, 2.268], [14.011, 7.531, 0.549], [11.409, 0.723, 2.374], [9.466, 8.039, 2.174], [8.035, 5.753, 0.031], [8.729, 9.983, 8.993]], "Ge": [[2.315, 12.409, 11.847], [5.79, 13.356, 12.814], [10.199, 8.812, 14.692], [14.368, 3.645, 9.663], [2.862, 9.447, 7.438], [3.273, 10.227, 4.542], [4.951, 10.547, 0.945], [14.543, 4.495, 2.183], [9.468, 12.984, 8.52], [12.934, 13.65, 3.142], [10.159, 11.927, 1.734], [3.951, 0.355, 10.118], [11.517, 1.795, 11.748], [2.565, 5.71, 0.204], [7.079, 6.6, 7.687], [14.006, 8.432, 6.896], [3.145, 2.524, 9.244], [11.434, 1.531, 9.245], [12.911, 0.446, 6.275], [3.006, 2.895, 2.97], [7.74, 2.877, 1.998]], "Se": [[5.759, 1.868, 0.859], [12.498, 9.059, 14.079], [2.959, 8.069, 5.514], [1.136, 10.87, 3.758], [9.526, 11.094, 14.337], [0.611, 9.909, 8.117], [12.5, 12.955, 5.347], [5.321, 10.363, 3.32], [3.74, 11.489, 6.521], [14.564, 6.144, 6.627], [12.564, 11.787, 1.731], [4.677, 0.734, 12.394], [0.947, 2.093, 8.395], [1.974, 13.788, 9.947]], "Te": [[4.671, 11.371, 11.556], [13.799, 3.153, 4.315], [11.131, 14.401, 13.268], [5.577, 14.594, 4.28], [1.344, 6.544, 2.609], [12.156, 3.872, 8.325], [4.527, 2.986, 7.032], [12.266, 8.637, 10.89], [6.672, 4.098, 4.155], [10.0, 3.325, 13.315], [10.689, 3.409, 3.832], [8.031, 7.624, 9.892], [7.247, 8.412, 5.83], [9.959, 0.599, 7.317], [4.32, 5.158, 3.132], [7.55, 2.107, 12.656], [1.44, 3.012, 0.746], [9.124, 10.278, 3.498], [12.158, 11.837, 8.423], [12.869, 9.018, 4.633], [4.63, 7.621, 13.361], [13.953, 2.704, 12.09], [12.408, 5.471, 1.066], [1.233, 0.21, 5.33], [11.685, 8.576, 8.12], [10.625, 5.949, 4.969], [13.4, 14.425, 8.942], [2.788, 4.239, 11.235], [6.069, 5.17, 13.127], [13.444, 12.34, 12.311], [5.784, 13.013, 0.653], [1.793, 13.93, 13.881], [2.594, 9.813, 0.121], [0.631, 6.677, 13.248], [1.091, 5.802, 9.672], [7.865, 10.668, 11.368], [0.688, 10.407, 11.776], [13.002, 0.887, 0.251], [10.679, 5.766, 11.939], [8.184, 0.658, 3.708], [8.195, 13.469, 11.689], [8.657, 4.564, 7.305], [8.154, 12.341, 6.265], [4.149, 8.461, 9.471], [7.762, 3.209, 9.648], [5.763, 14.186, 8.538], [4.583, 5.988, 8.235]]}}, "run_times": ["melt and quench on a learned NEP in LAMMPS, and an anneal on PET-MAD-S 1.6, 6 runs (100 atoms): 929 to 1,075 s each on 4 vCPUs (AMD EPYC).", "r²SCAN+rVV10 relaxation in VASP, 6 runs (100 atoms): 304 to 2,311 s each on 16 vCPUs (AMD EPYC, Intel Xeon).", "r²SCAN response to a field in VASP, 3 runs (100 atoms): 1,831 to 3,704 s each on 16 vCPUs (AMD EPYC).", "r²SCAN+rVV10 force constants in VASP, 3 runs (100 atoms): 512 to 805 s each on 16 vCPUs (AMD EPYC, Intel Xeon).", "r²SCAN+rVV10 elastic constants in VASP, 6 runs (100 atoms): 761 to 1,381 s each on 16 vCPUs (AMD EPYC).", "HSE06 levels in VASP, 4 runs (100 atoms): 181 to 335 s each on 16 vCPUs (AMD EPYC, Intel Xeon).", "r²SCAN optical spectrum in VASP, 4 runs (100 atoms): 472 to 809 s each on 16 vCPUs (AMD EPYC, Intel Xeon).", "r²SCAN response to a field in VASP, with no result: 129 s on 16 vCPUs (Intel Xeon)."]}